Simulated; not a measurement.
{"formula": "NaTlGa2Te4", "space_group": "I422", "property": "refractive index and optical absorption", "method": {"name": "r²SCAN with spin–orbit coupling, by independent particles, with the shift that would give HSE06's gap without the coupling, and without excitons, local fields or phonons", "program": "dft", "known_error": "In our tests it missed 15 measured gaps of compounds of Tl, Pb or Bi by 0.4 eV on average, mostly too low, and eight refractive indices were 4% too high."}, "notes": ["Each transition is smeared by 0.1 eV, which limits how well an onset is placed.", "The remaining notes are on the crystal's structure and ground state.", "The gap in r²SCAN+rVV10 is typically 20 to 30% too narrow, by our tests.", "With spin–orbit coupling a gap in r²SCAN+rVV10 is usually too narrow, so it needn't be nearer the real one than the gap without."], "structure": {"cell": {"a": 8.304, "c": 6.831}, "sites": [["Na", "2a", 0, 0, 0], ["Tl", "2b", 0, 0, 0.5], ["Ga", "4c", 0, 0.5, 0], ["Te", "8j", 0.3276, 0.8276, 0.25]], "relaxed_in": "r²SCAN+rVV10", "starting_structure": "a calculated one from the Open Quantum Materials Database"}, "values": {"refractive_index_at_long_wavelengths": 3.21, "electronic_permittivity": 10.3, "refractive_index_at_589_nm": 4.11, "refractive_index_at_589_nm_by_polarisation": {"across c": 3.99, "along c": 4.34}, "birefringence_at_long_wavelengths": 0.213, "birefringence_at_589_nm": 0.35, "abbe_number": null, "onset_of_direct_absorption_at_1_per_μm_eV": 1.55, "onset_above_band_gap_eV": 0.14, "onset_of_direct_absorption_at_10_per_μm_eV": 2.08, "direct_absorption_at_589_nm_per_μm": 11, "efficiency_of_an_ideal_solar_cell_0.5_μm_thick_by_direct_absorption_percent": 27.6}, "ground_state": {"method": "r²SCAN+rVV10", "program": "dft", "energy_above_hull_meV_per_atom": 0, "magnetic_order": "none"}, "notes_on_the_results": {"notes": ["Every transition is moved up by 0.33 eV, which without the coupling would make the least direct gap 1.73 eV, as in HSE06. The coupling narrows r²SCAN's least direct gap by 0.27 eV, to 1.13 eV, which the shift makes 1.46 eV. It narrows r²SCAN's band gap by 0.17 eV, and the same change turns the 1.58 eV in HSE06 into 1.40 eV.", "Some polarisation reaches 1 per μm at 1.50 eV, and at 1.77 eV all of them do, a spread of 0.27 eV. By axis, it is first reached at 1.50 eV across c and 1.77 eV along c.", "Up to 8 eV, the mean ε₂, smoothed by 0.1 eV, has a peak of 16 at 3.5 eV.", "Light of 589 nm lies above the direct gap, so the index there is the real part of a complex one, which we haven't tested and which can change fast with the wavelength. The mean index doesn't rise from 656 nm to 486, where it is 3.91 and 3.88, so it has no Abbe number.", "Sunlight (AM1.5G) offers 32.7 mA/cm² above the band gap of 1.40 eV, of which a film 500 nm thick on a mirror, with no reflection at its front, absorbs 27.2 by direct transitions. With only the radiative loss of a perfect absorber with that gap, a film's efficiency would be 27.6%.", "Without the coupling, by the same functional and shift, absorption would reach 1 per μm at 1.76 eV, which is 0.18 eV above its band gap of 1.58 eV; the spread between polarisations would be 0.32 eV; at 589 nm the absorption would be 4.7 per μm and the index 3.90; a film's efficiency would be 23.9%."]}, "run_times": {"this_property": ["r²SCAN single point, 2 runs (8 atoms): 13 s (45 k-points) and 15 s (192 k-points) on 4 vCPUs (Intel Xeon).", "r²SCAN single point with band energies, 3 runs (8 atoms, 45 k-points): from 15 s (bands at 10 k-points) to 32 s (bands at 50 k-points) on 4 vCPUs (Intel Xeon), summing to 64 s.", "HSE06 single point with band energies (8 atoms, 4×4×4 k-mesh, bands at 6 k-points): 26 s on 16 vCPUs (Intel Xeon).", "r²SCAN+SOC single point with band energies (8 atoms, 45 k-points, with a search for the band edges over many further k-points): 19 s on 16 vCPUs (Intel Xeon).", "r²SCAN+SOC single point with independent-particle optics (8 atoms, 5×5×5 k-mesh, 20×20×20 k-mesh for the optics, 196 bands): 14 min on 16 vCPUs (Intel Xeon).", "r²SCAN single point with independent-particle optics (8 atoms, 5×5×5 k-mesh, 20×20×20 k-mesh for the optics, 98 bands): 2.8 min on 16 vCPUs (Intel Xeon).", "r²SCAN single point with independent-particle optics (8 atoms, 4×4×4 k-mesh, 98 bands, k·p interpolation between the k-points): 61 s on 4 vCPUs (Intel Xeon).", "Together these used 4.8 vCPU-hours."]}}